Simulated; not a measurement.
{"formula": "Ga2SiSe", "space_group": "I-42d", "property": "point defect", "of": {"defect": "interstitial Si"}, "method": {"name": "r²SCAN supercell at one k-point, searched from several starting structures in PBEsol, corrected for its size, and set against HSE06's band edges", "program": "VASP 6.6.1, with our DFT code for the band edges and the permittivity, and pydefect 0.10.1 for the correction"}, "notes": ["Charges from +4 to −2 were calculated, in a supercell of 48 atoms whose images lie 10.7 Å apart. There, at one mean-value k-point, away from Γ, VASP relaxed 39 defect structures with PBEsol, and then, with r²SCAN, the best at each charge that the defect held. A relaxation stops, often at its first step in the second functional, once it is predicted to gain under 4 meV more in the first or 8 meV in the second, and that gain is counted. One that runs out of steps may have up to 50 meV left. The size correction (after Kumagai and Oba) uses a static permittivity of 14.1 to 14.6 by axis.", "The remaining notes are on the crystal's structure and ground state.", "The gap in r²SCAN is typically 20 to 30% too narrow, by our tests."], "caution": "Some of these results are doubtful; see the notes after them.", "values": {"host_band_gap_eV": 1.75, "stable_charges": [2, 1, 0, -1, -2], "transition_levels": [{"charges": "+2/+1", "above_valence_band_eV": 0.5, "below_conduction_band_eV": 1.25}, {"charges": "+1/0", "above_valence_band_eV": 0.72, "below_conduction_band_eV": 1.03}, {"charges": "0/-1", "above_valence_band_eV": 1.19, "below_conduction_band_eV": 0.56}, {"charges": "-1/-2", "above_valence_band_eV": 1.26, "below_conduction_band_eV": 0.49}], "formation_energy_with_fermi_level_at_valence_band_top_eV": {"+3": 2.38, "+2": 1.93, "+1": 2.44, "0": 3.16, "-1": 4.35, "-2": 5.62}, "formation_energy_with_fermi_level_in_mid_gap_eV": 3.16, "growth_for_these_energies": {"favours_the_defect": "most", "chemical_potentials_from_elements_at_0_K_eV": {"Si": 0.0}, "in_equilibrium_with": ["the phases into which the crystal would decompose, in its place", "elemental Si"]}, "unpaired_electrons": {"+2": 0, "+1": 1, "0": 0, "-1": 1, "-2": 0}, "capture_of_a_carrier": {"charge_before": 1, "captures": "electron", "zero_phonon_line_eV": 1.03, "relaxation_energy_eV": 0.11, "mean_phonon_energy_meV": null, "huang_rhys_factor": null, "classical_barrier_to_nonradiative_capture_eV": null, "emission_peak_if_radiative_eV": 0.92, "emission_width_at_300_K_eV": 0.18}}, "structure": {"cell": {"a": 5.679, "c": 11.481}, "sites": [["Ga", "8d", 0.2233, 0.25, 0.125], ["Si", "4a", 0, 0, 0], ["Se", "4b", 0, 0, 0.5]], "relaxed_in": "r²SCAN", "starting_structure": "a calculated one from the Alexandria database"}, "ground_state": {"method": "r²SCAN", "program": "our DFT code", "energy_above_hull_meV_per_atom": 37, "magnetic_order": "none"}, "notes_on_the_results": {"notes": ["Aligned by the mean electrostatic potential, HSE06's valence-band top lies 0.19 eV below r²SCAN's, and its conduction-band bottom 0.19 eV above r²SCAN's, whose gap is 1.38 eV with the supercell's settings. Unless it is said below, a deep level stays put while those edges move, so its depth changes by that edge's shift.", "At a charge of +2, it has 2 Si at 2.42 Å, 2 Se at 2.56 to 2.59 Å and 1 Ga at 2.74 Å. At a charge of +1, with one unpaired electron and 41% of the atoms' spin on one Si and two Ga, it has 1 Se at 2.37 Å, 2 Ga at 2.43 to 2.79 Å and 2 Si at 2.54 to 2.58 Å, and one Se atom has moved 1.0 Å away from it. At a charge of 0, it has 1 Se at 2.37 Å, 2 Ga at 2.41 to 2.77 Å and 2 Si at 2.50 to 2.60 Å, and one Se atom has moved 1.0 Å away from it. At a charge of −1, with one unpaired electron and 35% of the atoms' spin on one Ga, it has 1 Se at 2.34 Å and 3 Ga at 2.35 to 2.40 Å, and one Se atom has moved 2.1 Å away from it. At a charge of −2, it has 1 Se at 2.26 Å and 3 Ga at 2.33 to 2.39 Å, and one Se atom has moved 1.7 Å away from it.", "These energies put the crystal 37 meV per atom above its competing phases of other formulas, so it is taken as level with them, which narrows the chemical potentials' range or fixes them.", "At a charge of +1 the defect can capture an electron from the conduction-band bottom, which frees 1.03 eV. The atoms then move, by 1.8 amu^½ Å in mass-weighted distance, and give 0.11 eV to phonons, so the emission peaks at 0.92 eV. Of that relaxation, 0.03 eV is the correction for the cell's size, mostly for the ions' polarisation beyond it. The motion and its forces are only those within the cell. They relax too little within the cell for the phonons' energy to be told from noise, but by a classical estimate the band is 0.18 eV wide at half its height at 300 K. As it came, that energy is 26 meV, for a Huang–Rhys factor of 4.5, which is only for information. The two states' parabolas cross 1.8 eV up, which is the classical barrier to capture without light. Any error in HSE06's gap passes into these energies. With so little relaxation the barrier can't be told from noise either. In our tests in GaN, this method's emission peaks were 0.15 to 0.9 eV too low.", "With the Fermi level at the valence-band top, the formation energy is 3.02 eV at a charge of +4. By these runs that charge is never stable, and in a larger cell the defect may not keep it.", "At a charge of +3, where it isn't stable, the last carriers may be the band's own, which only so small a cell holds near the defect. The size correction reaches 1.5 eV, so the energy at a charge of +3 is less sure. The charges +1 and −1 are stable by 0.11 eV at most, which is within this method's error, so they may not all be stable. Each charge's spin was chosen at a k-point that splits degenerate levels, and in PBEsol unless another came close there, so a higher one may be the true one. Only its likeliest places were calculated, so a lower one may have been missed. At a charge of −1 it has pushed one Se so far that it may have taken that atom's site, and left that atom as the interstitial. The two may then cost less apart. Only the nearest neighbours are listed, so longer bonds may be left out."], "on_the_method": {"known_error": "This sort of defect wasn't checked systematically, but donors' levels deeper than 0.1 eV were 0.4 eV from measured ones on average, and anion vacancies' 0.6 eV; formation energies were 0.5 eV off for Schottky and Frenkel pairs, nearly all in halides, and a like calculation of neutral oxygen vacancies was 0.8 eV off."}}, "run_times": {"this_property": ["Our DFT code, r²SCAN single point (8 atoms, 75 k-points): 6 s on 4 vCPUs (AMD EPYC).", "Our DFT code, HSE06 single point with band energies (8 atoms, 75 k-points, bands at 2 k-points): 37 s on 16 vCPUs (AMD EPYC).", "Our DFT code, r²SCAN single point with band energies (8 atoms, 5×5×5 k-mesh, bands at 4 k-points): 9 s on 4 vCPUs (AMD EPYC).", "Our DFT code, r²SCAN DFPT Γ-point phonons, permittivity and Born charges with their ground state (8 atoms, 147 k-points, further k-points of its own for the field's response): 42 s on 16 vCPUs (AMD EPYC).", "pydefect, finite-size charge corrections, 37 runs: 2 to 3 s each on 4 vCPUs, summing to 75 s.", "Its runs, timed or not, include those on the perfect crystal, and any on an element, but not those behind its hull of competing phases."]}}